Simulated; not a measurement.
{"formula": "NbS2", "space_group": "P6_3/mmc", "property": "a calculation that gave no result", "of": {"calculation": "a fit to the energies of spin orders", "settings": {"transition": "Néel"}}, "method": {"name": "a fit to the energies of spin orders, for the crystal as relaxed in r²SCAN+rVV10", "program": "The DFT code for the ground state"}, "notes": ["The remaining notes are on the crystal's structure and ground state.", "r²SCAN+rVV10 can choose the wrong magnetic order, or give one to a crystal that really has none."], "caution": "The crystal's structure or ground state is in some doubt; see the notes after the results.", "structure": {"cell": {"a": 3.34, "c": 12.139}, "sites": [["Nb", "2b", 0, 0, 0.25], ["S", "4f", "1/3", "2/3", 0.1216]], "relaxed_in": "r²SCAN+rVV10", "starting_structure": "a calculated one from the Materials Project"}, "ground_state": {"method": "r²SCAN+rVV10", "program": "dft", "energy_above_hull_meV_per_atom": 0, "magnetic_order": "antiferromagnetic"}, "notes_on_the_results": {"notes": ["Like atoms have unlike moments in this crystal, so its orders don't differ by their spins' directions alone.", "The remaining notes are on the crystal's structure and ground state.", "In its magnetic order, a distortion shifts atoms by up to 0.02 Å, which is averaged out in the structure that is given.", "Calculated moments can open a gap as narrow as this crystal's in one that is really a metal, as r²SCAN's do in TaSe₂, though a real gap may also be wider."]}}